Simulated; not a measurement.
{"film": "CoSi", "face": "CoSi(100)", "precursor": "Co(iPr-dad)2", "co_reactants": ["SiH2I2"], "abbreviations": {"iPr-dad": "1,4-diisopropyl-1,4-diazabutadiene, C8H16N2"}, "about": "A calculated cycle of thermal atomic layer deposition (ALD), in growth on one face of the film itself, so it says nothing of nucleation on another material. Its values are calculated, and use a measurement only where they say so. The precursor and the process may never have been tried, and volatility wasn't calculated. * marks an adsorbed species, (g) a gas and (s) a solid. Formulas show which atoms are joined, and no multiple bonds.", "caveat": "In rev-vdW-DF2's tests of this slab with Cl, CO and an adatom, a finer k-mesh than the energies' moved an energy of adsorption by up to 0.008 eV (0.5%), a wider cell (where the site was the same) by 0.005 eV (0.3%), and more held layers by 0.01 eV (0.7%), where the percentages are of those energies' mean size. The clean slab has no moment in rev-vdW-DF2, but r²SCAN+rVV10 has a magnetic state that is 20 meV an atom lower, which isn't used.", "series": ["Thermal ALD on CoSi(100) with SiH2I2, in which the metal's precursor changes", "Thermal ALD on CoSi(100) from Co(iPr-dad)2, in which the co-reactant changes", "Thermal ALD from Co(iPr-dad)2 and SiH2I2, in which the film or its face changes"], "conditions": "Co(iPr-dad)2 at 10 Pa for 2 s, then SiH2I2 at 100 Pa for 10 s, each followed by 5 s in vacuum.", "method": {"slab": "The slab was cut from the crystal at rev-vdW-DF2's lattice (a = 4.419 Å), and is 7.5 Å thick, with its lowest 50% of atoms held and Co and Si outermost. In rev-vdW-DF2 it had the lowest surface energy, by only 1 to 3%, of 29 endings of 6 low-index faces that aren't polar, each in its smallest cell, at chemical potentials midway between those of the film's equilibria with its two neighbouring solids.", "dft": "Plane-wave PAW DFT in our DFT code. Each adsorbed fragment and each step was calculated alone on a slab about 11 to 14 Å wide. Learned potentials proposed poses and paths, and rev-vdW-DF2 gave the structures and the adsorbates' harmonic vibrations. r²SCAN+rVV10, optB88-vdW and RPBE are single points on those. optB88-vdW is close kin to rev-vdW-DF2, so their agreement shows little. RPBE has no dispersion, and can leave a molecule unbound on those structures, which acts as a false barrier to its landing, so its kinetics means little for bulky precursors. r²SCAN+rVV10 would make this slab a magnet, so for states with a moment it ran without spin, and rev-vdW-DF2's change with spin was added. ", "network": "The steps were listed by rule: the loss of each ligand, the scissions of small fragments, chosen transfers of H and of ligands, and the ways to volatile products. A step outside that list may be faster. A metal complex or silane that any of our cycles doses is taken only in the pose in which it lands, even where a step makes it on the face. Some have a form that is lower by 0.2 to about 2 eV, so such a step can be far too slow. A larger ligand breaks down only by the one or two routes that a rough search with the learned potential PET-MAD found easiest, and takes H in one order. That choice matters: for one Ru precursor, adding other cycles' carbon fragments cut the growth 7 to 600 times, and the precursor's own deposition thousands of times.", "rates": "Harmonic transition-state theory, on the adsorbates' own modes less a saddle's lowest, with those under 50 cm⁻¹ raised to that, and ideal gases with their full entropy. There's no tunnelling, and equivalent paths count once. Diffusion and a molecule's landing in its adsorbed state are assumed to have no barrier. An atom joins or leaves a solid, with no barrier, as a bare adatom. On a flat face a lone one usually lies well above the solid, so the last ligand may leave more easily at a real step or island. A metal atom can also do so with one of the face's O, as at a kink, and in a further run with one halogen. Either can give etching, which may or may not be real. Where DFT's layers of a compound film's own elements, or of Al or Zn, gather into islands, atoms also pass straight between those and the solids, which can speed etching as well as growth, though a step's values are a lone adatom's. Other atoms first have to leave theirs.", "simulation": "Our own mean-field rate equations, with 15 sites a nm² and nothing fitted to measurements, ran from the clean face for up to 100 cycles. Residues can go on building up for thousands, so even a growth that isn't marked as still changing may later fall, or stop. By-products never return, one with a metal, Si or B but no C or H leaves no faster than its vapour pressure in that functional allows (where it isn't also a reactant, and the calculated solids and 100 Pa of O2 can make it up; RPBE's is often many powers of ten above the others', and can give false etching), and the face keeps its structure. In a cycle, residues stay on top and block the face, and a solid that their chemical potentials favour is only noted. The precursor was also run by itself, on the steps that all its cycles on this face share, and once more with its metal's carbides, nitrides, oxides and phosphides free to grow and one atomic layer of the film within reach. Any carbon of its own can also become graphite, with no barrier, in a third such run, and in no other. In those three its own O, and its N except on a nitride, are crowded as its other fragments are. No other solid has a surface of its own, so the model can miss the growth of an oxide that ends a real window. The cycles ended sooner only where they repeated exactly, or were very slow to integrate. Any others are marked as still changing if their deposit varied by over 5% plus 0.005 atoms a nm² in the last 30, unless they swing. A swing's mean can depend on the time steps. The metal and each calculated compound of the film's two elements can grow, with no barrier to nucleation or to mixing, though a bare metal atom reaches a compound only through its pure solid, and one atomic layer of the earlier film can react in each cycle, or in the whole of a reactant's run by itself. Many windows rest on that depth. Si or B that nothing takes up stays adsorbed, so its dose limits itself by assumption. Bare foreign adatoms that are under 1e-20 a site name no solid, unless the face also holds islands of them, or bare carbon chains.", "crowding": "A fragment's binding weakens as in DFT's layers of it, or of one with the same two or more atoms other than H, and steeply beyond the densest, which a small cell can make too sharp for a large ligand. Any other, and NH3, is raised by the layer's spreading pressure times its van der Waals footprint, and if it's volatile by at most its binding. Any attraction in DFT's layers is left out, unless single atoms gather into islands. A gas with a calculated vapour pressure counts as volatile above 1e-4 Pa, a sharp switch that can itself start or stop the growth. Only this cycle's own layers lend their curves, so another cycle on this face may crowd the same fragment differently. A molecule that may lie on top of the layer takes almost no room, so one that evaporates slowly can pile up past a layer. A metal complex's saddle is raised as its reactants are, and any other by the mean of its two sides. There are no hydrogen bonds between unlike species, so NH3 and H2O are hindered too much. In 5678 of our rev-vdW-DF2 calculations of a fragment or a saddle in a layer of another, made after this rule was chosen, the mean rise was 0.52 eV, and 0.80 eV by this rule, whose mean error was 0.50 eV (77% of the rises' mean size). 40% of those layers were of O, CO, Cl or F, and 75% on pure metals. A full layer can jam, since a step's products need their whole size in it, which can give a false lack of growth. Growth can be very sensitive to those sizes: making one residue 7% smaller cut one cycle's a hundredfold, and giving fragments that differ only in H their own sizes, in place of one, moved some onsets by over 200 K, in several functionals alike. The model also assumes that H crowds only H, that bare metal atoms crowd only each other, that a co-reactant's own O, N, halogen, Si, B, Al or Zn species crowd only each other (but for O beside a halide or oxide precursor), and that all the rest crowd each other. In DFT's layers those groups do crowd each other. The assumption stands in for a real layer's defects and for reactions on top of it, so the groups' amounts can add up to more than a real face holds. One further run has a single group. Where a layer was calculated in two cells, and its lone fragment binds more strongly in the wider one than in the narrower, that gain is left out, as is any smaller repulsion."}, "checks_against_measurements": ["This model missed our pass mark against published processes (70% of each outcome right, and temperatures within 50 K, better than guessing their median and 75% in order). So did an earlier version, whose cases guided its changes. It ran at its own doses, on flat faces, and is fitted to no case, but wasn't built blind to any. Growth counted, self-limited or not, at any temperature that the paper tried, unless one foreign solid stayed favoured. The figures are rev-vdW-DF2's. Its new cases are too few for a pass. Of 6 processes that grew the metal, it grew it in 3, but all of those are just old cases with one more dose. In 6 that grew an oxide or a nitride, it grew no metal, but nothing else either. For 7 precursors, its temperatures of decomposition were a mean 219 K from the published ones (42% of the absolute temperature; +162 K with its sign), or 120 K (23%; +40 K) if their carbon can become graphite, against 85 K for guessing their median. Many of the published ones are only upper bounds, and one is disputed. On the old cases, which are no test of the changes, it grew the metal in 19 of the 24 that did (RPBE in 4, and rev-vdW-DF2 in 2 if every adsorbate crowds every other), and wrongly in 3 of the 11 that didn't. It was off by 78 K (16%; +58 K) in 18 lowest reported temperatures of growth, against 47 K for guessing, and by 267 K (50%; +255 K) in 8 of decomposition, or 126 K (24%; +37 K) with graphite, against 86 K. Temperatures outside 50 to 650 °C count as those ends, and without graphite 9 of the 15 precursors didn't decompose below 650 °C. Most of the processes that grew the metal burn the ligands of Ru, Rh or Ir, and none confirms the model's growth from a chloride, or of a silicide or an aluminide.", "Against the tabulated enthalpies of 26 whole reactions of 12 precursors (halides, carbonyls and RuO₄), for each molecule of precursor, the mean absolute error was 1.57 eV (47% of the mean size) in rev-vdW-DF2, 1.59 (47%) in r²SCAN+rVV10, 1.94 (57%) in optB88-vdW and 1.76 (52%) in RPBE. Every one was too far uphill in every method, so the methods' spread doesn't show this error. VASP repeated three of them in all but RPBE, and was a further 0.05 to 0.36 eV uphill (2% to 13% of the error). In rev-vdW-DF2, 93 differences between them of over 0.3 eV (5.1 on average) were 15% off, and 95% had the right sign. So rev-vdW-DF2 missed our pass mark (0.5 eV and 15%). For 3 that burn two precursors' ligands, the mean absolute error was 5.53 eV (8.9% of the mean size) in rev-vdW-DF2, 4.46 (7.1%) in r²SCAN+rVV10, 5.67 (9.1%) in optB88-vdW and 4.88 (7.8%) in RPBE. So rev-vdW-DF2 missed our pass mark (the same).", "Against 15 barriers of small molecules on Ru, Rh, Ir and NiAl, derived from measurements (three are those of functionals that match molecular beams, one of them RPBE), the mean absolute error was 0.41 eV (46% of the mean size) in rev-vdW-DF2, 0.50 (55%) in r²SCAN+rVV10, 0.35 (39%) in optB88-vdW and 0.16 (18%) in RPBE. On average rev-vdW-DF2 put the 7 from the gas 0.56 eV (77%) too low, the 5 splittings on the surface 0.29 eV (31%) too low and the 3 recombinations 0.28 eV (22%) too high. In rev-vdW-DF2, 29 differences between them of over 0.2 eV (0.87 on average) were 58% off, and 86% had the right sign. So rev-vdW-DF2 missed our pass mark (0.2 eV and 25%, with differences under 50% off and 85% right in sign). RPBE met it. Trends between faces are barely tested. No measured case had a halogen, a precursor or a large ligand, or was on Mo or a silicide.", "Against 9 binding energies of H, O and small molecules on Ru, Rh and Ir, derived from measurements, the mean absolute error was 0.33 eV (29% of the mean size) in rev-vdW-DF2, 0.49 (43%) in r²SCAN+rVV10, 0.33 (29%) in optB88-vdW and 0.29 (25%) in RPBE. In rev-vdW-DF2, all of them were too strong. RPBE's error is mostly that of NH₃ and two alkanes, which it binds too weakly or not at all. In rev-vdW-DF2, 7 differences between them of over 0.2 eV (0.61 on average) were 25% off, and 100% had the right sign. So rev-vdW-DF2 missed our pass mark (0.2 eV and 25%, with differences under 50% off and 85% right in sign). Trends between faces are barely tested. No measured case had a halogen, a precursor or a large ligand, or was on Mo or a compound."], "this_network": {"fragments": 91, "steps": {"with a saddle": 124, "with no saddle on their lowest proposed path": 1, "with an estimated top": 1, "dropped, since a fragment of theirs falls apart by itself": 2}, "layers": 17}, "how_steps_are_given": "Each functional's list is the reaction energy and the barrier (electronic, in eV), and log10 of the rate constant per second at 200, 300 and 400 °C. All are for the bare face, and count from reactants that lie apart, so crowding changes them. A rate is the constant times each reactant's coverage, and a landing's is for one site at its dose's pressure. The bonds and the prefactor are rev-vdW-DF2's, and the prefactor goes with the electronic barrier at 300 °C. The lists of fastest steps rank only scissions, chosen transfers and desorption, and not additions or most other reverse steps, which may be faster.", "cycle": {"simulation": "rev-vdW-DF2's at 500 °C", "outcome": "self-limited growth, off the film's composition, with solid C favoured", "its last cycle's balance for each Co atom, to two figures, without traces but with side reactions, which an endless supply of gas can make huge": "Co(iPr-dad)2(g) + 7200 SiH2I2(g) → CoSi2(s) + 0.33 CH3CH(CH3)NCCHNC(CH3)CH3(g) + 7200 SiI2(g) + 4.9 C2H2(g) + 3.3 HCN(g) + 7200 H2(g) + 0.76 I2(g) + 2.5 I(g)", "route": "One closed route along that cycle's net flows, for one unit of CoSi2. Others run beside it, so its net reaction needn't be the balance.", "net": {"reaction": "Co(iPr-dad)2(g) + 2 SiH2I2(g) → CoSi2(s) + 2 CH3CH(CH3)NCCHNC(CH3)CH3(g) + 4 H2(g) + 4 I(g)", "electronic energy, and free energy at 200, 300 and 400 °C with each gas at 1 bar, in eV": {"rev-vdW-DF2": [9.05, 4.24, 3.36, 2.46], "r²SCAN+rVV10": [9.88, 5.07, 4.18, 3.29], "optB88-vdW": [9.39, 4.58, 3.69, 2.8], "RPBE": [7.77, 2.96, 2.07, 1.18]}, "agreement": "The functionals agree on the sign at 300 °C, where they differ by up to 2.11 eV, or 63% of its mean size.", "by_other_methods": {"about": "Enthalpy at 298 K, partly from measurement. The gases and the solid's free atoms are in each method, in Gaussians, with rev-vdW-DF2's vibrations. The atoms condense by their elements' measured enthalpies of sublimation (CRC Handbook, 2000), and a compound forms from its elements in rev-vdW-DF2. It has no spin–orbit coupling, whose lowering of a heavy atom would put deposition further downhill. No rate or simulation uses it. Against the tabulated enthalpies of 12 reductions of gaseous halides and oxides by H₂, the mean absolute error was 0.46 eV (20% of the mean size) in ωB97M-V, 0.55 (23%) in ωB97M(2) and 0.35 (15%) in CCSD(T). So ωB97M-V missed our pass mark (0.5 eV and 15%). On the 26 reactions by which the slabs' methods were checked, the mean absolute error was 0.72 eV (21% of the mean size) in ωB97M-V, 0.85 (25%) in ωB97M(2) and 0.32 (9.4%) in CCSD(T). On the 3 that burn ligands, the mean absolute error was 1.68 eV (2.7% of the mean size) in ωB97M-V, 1.68 (2.7%) in ωB97M(2) and 0.32 (2.1%) in CCSD(T) (on the 1 that gave a value). No scored case had Rh or Ir. The double hybrid ωB97M(2) can break down on Ni and Co complexes: it gives 4.0 eV for Ni(CO)4 → Ni + 4 CO, over twice CCSD(T)'s 1.9. No scored case had Co.", "enthalpy_at_25_°C_eV": {"ωB97M-V": 8.54, "ωB97M(2)": 9.18}}}, "doses": [{"dose": "Co(iPr-dad)2", "sum": "Co(iPr-dad)2(g) + 2 Si* → CoSi2(s) + 2 CH3CH(CH3)NCCHNC(CH3)CH3(g) + 2 H2(g)", "steps": [{"step": "Co(iPr-dad)2(g) → Co(iPr-dad)2*", "rev-vdW-DF2": [-2.17, 0.0, 3.6, 3.6, 3.6], "r²SCAN+rVV10": [-2.12, 0.0, 3.6, 3.6, 3.6], "optB88-vdW": [-2.29, 0.0, 3.6, 3.6, 3.6], "RPBE": [0.75, 0.75, -14.5, -13.0, -11.9]}, {"step": "Co(iPr-dad)2* → Co(iPr-dad)* + iPr-dad*", "note": "Its top is the highest of several saddles.", "rev-vdW-DF2": [-2.52, 0.0, 13.0, 13.1, 13.1], "r²SCAN+rVV10": [-2.57, 0.0, 13.0, 13.1, 13.1], "optB88-vdW": [-2.24, 0.0, 13.0, 13.1, 13.1], "RPBE": [-2.08, 0.07, 12.7, 12.8, 12.9], "bonds_at_the_saddle": "Co–N 2.72 Å", "log10_prefactor": 13.1}, {"step": "Co(iPr-dad)* → Co(CH3CH(CH3)NCHCNCH(CH3)CH3)* + H*", "rev-vdW-DF2": [-0.04, 0.68, 8.5, 9.5, 10.2], "r²SCAN+rVV10": [-0.21, 0.62, 9.1, 10.0, 10.6], "optB88-vdW": [0.11, 0.73, 7.9, 9.0, 9.8], "RPBE": [0.23, 0.36, 11.7, 12.0, 12.2], "bonds_at_the_saddle": "C–H 1.60 Å", "log10_prefactor": 15.5}, {"step": "Co(CH3CH(CH3)NCHCNCH(CH3)CH3)* → Co* + CH3CH(CH3)NCHCNCH(CH3)CH3*", "rev-vdW-DF2": [0.6, 1.19, 0.8, 3.0, 4.6], "r²SCAN+rVV10": [0.74, -1.9, 0.8, 2.7], "optB88-vdW": [0.55, 1.09, 1.9, 3.9, 5.4], "RPBE": [0.45, 0.92, 3.7, 5.4, 6.6], "bonds_at_the_saddle": "Co–C 3.60 Å", "log10_prefactor": 13.5}, {"step": "iPr-dad* → CH3CH(CH3)NCHCNCH(CH3)CH3* + H*", "rev-vdW-DF2": [-0.22, 0.49, 9.8, 10.5, 11.0], "r²SCAN+rVV10": [-0.3, 0.52, 9.4, 10.2, 10.7], "optB88-vdW": [-0.2, 0.52, 9.5, 10.2, 10.7], "RPBE": [-0.13, 0.59, 8.7, 9.6, 10.2], "bonds_at_the_saddle": "C–H 1.48 Å", "log10_prefactor": 14.8}, {"step": "CH3CH(CH3)NCHCNCH(CH3)CH3* → CH3CH(CH3)NCCHNC(CH3)CH3* + H*", "times": "2", "rev-vdW-DF2": [0.49, 0.86, 4.4, 5.8, 6.8], "r²SCAN+rVV10": [0.51, 0.88, 4.2, 5.6, 6.6], "optB88-vdW": [0.55, 0.94, 3.6, 5.1, 6.2], "RPBE": [0.67, 1.05, 2.4, 4.1, 5.4], "bonds_at_the_saddle": "C–H 1.72 Å", "log10_prefactor": 13.3}, {"step": "CH3CH(CH3)NCCHNC(CH3)CH3* → CH3CH(CH3)NCCHNC(CH3)CH3(g)", "times": "2", "rev-vdW-DF2": [3.63, 3.63, -16.4, -9.8, -5.2], "r²SCAN+rVV10": [4.07, 4.07, -21.1, -13.6, -8.4], "optB88-vdW": [3.55, 3.55, -15.5, -9.0, -4.5], "RPBE": [1.18, 1.18, 9.7, 11.8, 13.1], "log10_prefactor": 22.1}, {"step": "2 H* → H2*", "times": "2", "rev-vdW-DF2": [-0.21, 0.22, 11.6, 12.0, 12.3], "r²SCAN+rVV10": [-0.26, 0.16, 12.2, 12.5, 12.7], "optB88-vdW": [-0.2, 0.26, 11.1, 11.6, 11.9], "RPBE": [-0.21, 0.26, 11.1, 11.6, 11.9], "bonds_at_the_saddle": "H–H 1.97 Å", "log10_prefactor": 13.9}, {"step": "H2* → H2(g)", "times": "2", "rev-vdW-DF2": [0.66, 0.66, 8.5, 9.6, 10.3], "r²SCAN+rVV10": [0.83, 0.83, 6.6, 8.0, 9.0], "optB88-vdW": [0.59, 0.59, 9.2, 10.2, 10.8], "RPBE": [0.44, 0.44, 10.8, 11.5, 11.9], "log10_prefactor": 15.3}, {"step": "Co* → Co(s)", "note": "r²SCAN+rVV10's energy is left out, since the adatom's borrowed change with spin wouldn't cancel against the solid's own. That functional's simulation still uses it.", "reaction_energy_eV": {"rev-vdW-DF2": -1.12, "optB88-vdW": -1.08, "RPBE": -0.96}}, {"step": "1/2 Co(s) + Si* → 1/2 CoSi2(s)", "times": "2", "reaction_energy_eV": {"rev-vdW-DF2": -0.59, "r²SCAN+rVV10": -0.55, "optB88-vdW": -0.58, "RPBE": -0.57}}]}, {"dose": "SiH2I2", "sum": "2 SiH2I2(g) → 2 H2(g) + 4 I(g) + 2 Si*", "steps": [{"step": "SiH2I2(g) → SiH2I2*", "times": "2", "rev-vdW-DF2": [-2.5, 0.0, 4.7, 4.6, 4.6], "r²SCAN+rVV10": [-2.73, 0.0, 4.7, 4.6, 4.6], "optB88-vdW": [-2.39, 0.0, 4.7, 4.6, 4.6], "RPBE": [-1.22, 0.0, 4.7, 4.6, 4.6]}, {"step": "SiH2I2* → SiHI2* + H*, with no saddle by assumption", "times": "2", "note": "Many starts of SiH2I2* fell apart as they relaxed on the learned potential PET-MAD, so the simulation lets it split and rejoin with no saddle, beside any path that has one. DFT didn't test that.", "reaction_energy_eV": {"rev-vdW-DF2": -0.23, "r²SCAN+rVV10": -0.28, "optB88-vdW": -0.1, "RPBE": -0.15}}, {"step": "SiHI2* → SiI2* + H*", "times": "2", "rev-vdW-DF2": [-0.05, 0.02, 13.0, 13.0, 13.1], "r²SCAN+rVV10": [0.01, 0.05, 12.7, 12.8, 12.9], "optB88-vdW": [-0.08, 0.03, 13.0, 13.0, 13.0], "RPBE": [-0.06, 0.03, 12.9, 12.9, 13.0], "bonds_at_the_saddle": "Si–H 2.20 Å", "log10_prefactor": 13.2}, {"step": "SiI2* → SiI* + I*", "times": "2", "rev-vdW-DF2": [0.05, 0.17, 10.7, 11.0, 11.2], "r²SCAN+rVV10": [0.06, 0.26, 9.7, 10.2, 10.5], "optB88-vdW": [0.02, 0.14, 11.0, 11.3, 11.5], "RPBE": [-0.04, 0.17, 10.7, 11.0, 11.2], "bonds_at_the_saddle": "Si–I 3.30 Å", "log10_prefactor": 12.5}, {"step": "SiI* → Si* + I*", "times": "2", "rev-vdW-DF2": [0.16, 0.19, 10.3, 10.7, 10.9], "r²SCAN+rVV10": [0.12, 0.2, 10.2, 10.6, 10.8], "optB88-vdW": [0.15, 0.16, 10.6, 10.9, 11.1], "RPBE": [0.1, 0.16, 10.6, 10.9, 11.1], "bonds_at_the_saddle": "Si–I 4.33 Å", "log10_prefactor": 12.3}, {"step": "2 H* → H2*", "times": "2", "values": "as above"}, {"step": "H2* → H2(g)", "times": "2", "values": "as above"}, {"step": "I* → I(g)", "times": "4", "rev-vdW-DF2": [2.7, 2.7, -14.5, -9.5, -6.1], "r²SCAN+rVV10": [2.79, 2.79, -15.4, -10.3, -6.7], "optB88-vdW": [2.69, 2.69, -14.3, -9.4, -6.0], "RPBE": [2.19, 2.19, -9.0, -5.0, -2.2], "log10_prefactor": 14.3}]}]}, "competing_reactions": {"fastest_steps_of_each_reactant_and_ligand": {"Co(iPr-dad)2*": [{"step": "Co(iPr-dad)2* → Co(iPr-dad)* + iPr-dad*", "values": "as above"}, {"step": "Co(iPr-dad)2* → Co(CH3CH(CH3)NCHCNCH(CH3)CH3)(iPr-dad)* + H*", "rev-vdW-DF2": [-2.06, 0.82, 7.6, 8.9, 9.9], "r²SCAN+rVV10": [-2.1, 0.99, 5.7, 7.4, 8.6], "optB88-vdW": [-1.91, 0.85, 7.3, 8.6, 9.6], "RPBE": [-1.4, 0.31, 13.0, 13.1, 13.1], "bonds_at_the_saddle": "C–H 1.79 Å", "log10_prefactor": 16.1}, {"step": "Co(iPr-dad)2* → Co(iPr-dad)2(g)", "rev-vdW-DF2": [2.17, 2.17, 0.0, 4.0, 6.7], "r²SCAN+rVV10": [2.12, 2.12, 0.5, 4.4, 7.1], "optB88-vdW": [2.29, 2.29, -1.3, 2.9, 5.8], "RPBE": [-0.75, 0.0, 13.0, 13.1, 13.1], "log10_prefactor": 23.0}], "SiH2I2*": [{"step": "SiH2I2* → SiHI2* + H*, with no saddle by assumption", "values": "as above"}, {"step": "SiH2I2* → SiH2I* + I*", "rev-vdW-DF2": [-0.47, 0.1, 11.1, 11.3, 11.4], "r²SCAN+rVV10": [-0.58, 0.14, 10.7, 11.0, 11.2], "optB88-vdW": [-0.39, 0.09, 11.2, 11.4, 11.5], "RPBE": [-0.49, 0.12, 10.9, 11.1, 11.3], "bonds_at_the_saddle": "I–Si 3.36 Å", "log10_prefactor": 12.2}, {"step": "SiH2I2* → SiHI2* + H*", "rev-vdW-DF2": [-0.23, 0.61, 6.7, 7.8, 8.6], "r²SCAN+rVV10": [-0.28, 0.73, 5.3, 6.7, 7.6], "optB88-vdW": [-0.1, 0.56, 7.2, 8.2, 8.9], "RPBE": [-0.15, 0.61, 6.6, 7.7, 8.5], "bonds_at_the_saddle": "Si–H 2.95 Å", "log10_prefactor": 13.1}, {"step": "SiH2I2* → SiH2I2(g)", "rev-vdW-DF2": [2.5, 2.5, -9.2, -4.6, -1.5], "r²SCAN+rVV10": [2.73, 2.73, -11.6, -6.7, -3.2], "optB88-vdW": [2.39, 2.39, -8.0, -3.7, -0.7], "RPBE": [1.22, 1.22, 4.5, 6.6, 8.1], "log10_prefactor": 17.3}], "iPr-dad*": [{"step": "iPr-dad* → CH3CH(CH3)NCHCNCH(CH3)CH3* + H*", "values": "as above"}, {"step": "iPr-dad* → iPr-dad(g)", "rev-vdW-DF2": [2.8, 2.8, -9.3, -4.2, -0.6], "r²SCAN+rVV10": [3.16, 3.16, -13.2, -7.4, -3.4], "optB88-vdW": [2.74, 2.74, -8.7, -3.7, -0.2], "RPBE": [0.53, 0.53, 13.0, 13.1, 13.1], "log10_prefactor": 20.4}]}, "the_precursor_alone": {"about": "One dose and purge of the precursor on the clean face at 400 °C, in rev-vdW-DF2's simulation.", "gases_given_off_less_taken_up_per_nm2": {"H2(g)": 16, "HCN(g)": 5.3, "Co(iPr-dad)2(g)": -1.3, "CH3CH(CH3)NCCHNC(CH3)CH3(g)": 0.043, "iPr-dad(g)": 0.0052}, "left_on_each_nm2": {"CHCC*": 5.2, "C2*": 0.15}, "one_of_its_routes": "CoSi(s) + Co(iPr-dad)2(g) → Co2Si(s) + 4 HCN(g) + 4 CHCC* + 12 H2(g)", "steps": [{"step": "Co(iPr-dad)2(g) → Co(iPr-dad)2*", "values": "as above"}, {"step": "Co(iPr-dad)2* → Co(iPr-dad)* + iPr-dad*", "values": "as above"}, {"step": "Co(iPr-dad)* → Co(CH3CH(CH3)NCHCNCH(CH3)CH3)* + H*", "values": "as above"}, {"step": "Co(CH3CH(CH3)NCHCNCH(CH3)CH3)* → Co* + CH3CH(CH3)NCHCNCH(CH3)CH3*", "values": "as above"}, {"step": "iPr-dad* → CH3CH(CH3)NCHCNCH(CH3)CH3* + H*", "values": "as above"}, {"step": "CH3CH(CH3)NCHCNCH(CH3)CH3* → CH3CH(CH3)NCCHNC(CH3)CH3* + H*", "times": "2", "values": "as above"}, {"step": "CH3CH(CH3)NCCHNC(CH3)CH3* → CH3CH(CH3)NCCHN* + CH3CCH3*", "times": "2", "rev-vdW-DF2": [0.17, 1.3, 0.8, 3.1, 4.8], "r²SCAN+rVV10": [-0.01, 1.5, -1.4, 1.3, 3.2], "optB88-vdW": [0.18, 1.11, 2.8, 4.8, 6.2], "RPBE": [0.09, 0.84, 5.6, 7.1, 8.2], "bonds_at_the_saddle": "C–N 2.13 Å", "log10_prefactor": 14.5}, {"step": "CH3CH(CH3)NCCHN* → CH3C(CH3)NCCHN* + H*", "times": "2", "rev-vdW-DF2": [0.51, 1.0, 3.2, 4.9, 6.0], "r²SCAN+rVV10": [0.49, 0.98, 3.5, 5.1, 6.2], "optB88-vdW": [0.61, 1.13, 1.9, 3.7, 5.1], "RPBE": [0.68, 1.2, 1.2, 3.2, 4.6], "bonds_at_the_saddle": "C–H 1.68 Å", "log10_prefactor": 13.7}, {"step": "CH3C(CH3)NCCHN* → CH3C(CH2)NCCHN* + H*", "times": "2", "rev-vdW-DF2": [0.11, 0.58, 7.4, 8.3, 8.9], "r²SCAN+rVV10": [0.13, 0.58, 7.3, 8.3, 8.9], "optB88-vdW": [0.13, 0.64, 6.8, 7.8, 8.5], "RPBE": [0.29, 0.78, 5.3, 6.5, 7.5], "bonds_at_the_saddle": "C–H 1.72 Å", "log10_prefactor": 13.4}, {"step": "CH3C(CH2)NCCHN* → CH3C(CH)NCCHN* + H*", "times": "2", "rev-vdW-DF2": [0.54, 0.75, 7.2, 8.4, 9.3], "r²SCAN+rVV10": [0.6, 0.78, 6.9, 8.2, 9.1], "optB88-vdW": [0.51, 0.77, 7.0, 8.2, 9.1], "RPBE": [0.44, 0.64, 8.4, 9.4, 10.1], "bonds_at_the_saddle": "C–H 1.70 Å", "log10_prefactor": 15.0}, {"step": "CH3C(CH)NCCHN* → CH3C(CH)NC* + HCN*", "times": "2", "rev-vdW-DF2": [0.26, 1.15, 1.9, 4.0, 5.5], "r²SCAN+rVV10": [0.21, 1.18, 1.6, 3.7, 5.2], "optB88-vdW": [0.19, 1.2, 1.4, 3.5, 5.1], "RPBE": [-0.03, 1.08, 2.7, 4.6, 5.9], "bonds_at_the_saddle": "C–C 1.96 Å", "log10_prefactor": 14.1}, {"step": "CH3C(CH)NC* → CH3CCH* + CN*", "times": "2", "rev-vdW-DF2": [0.43, 0.98, 3.0, 4.7, 5.9], "r²SCAN+rVV10": [0.37, 0.94, 3.5, 5.1, 6.3], "optB88-vdW": [0.39, 1.09, 1.8, 3.7, 5.1], "RPBE": [0.35, 1.3, -0.4, 1.9, 3.5], "bonds_at_the_saddle": "N–C 2.06 Å", "log10_prefactor": 13.3}, {"step": "CH3CCH3* → CH3CCH2* + H*", "times": "2", "rev-vdW-DF2": [-0.13, 0.25, 11.3, 11.7, 12.0], "r²SCAN+rVV10": [-0.08, 0.27, 11.1, 11.5, 11.8], "optB88-vdW": [-0.14, 0.27, 11.1, 11.5, 11.8], "RPBE": [-0.11, 0.28, 11.0, 11.4, 11.7], "bonds_at_the_saddle": "C–H 1.75 Å", "log10_prefactor": 13.9}, {"step": "CH3CCH2* → CH3CCH* + H*", "times": "2", "rev-vdW-DF2": [0.71, 1.1, 2.7, 4.5, 5.8], "r²SCAN+rVV10": [0.73, 1.13, 2.4, 4.3, 5.6], "optB88-vdW": [0.72, 1.23, 1.2, 3.3, 4.8], "RPBE": [0.71, 1.24, 1.2, 3.3, 4.7], "bonds_at_the_saddle": "C–H 1.61 Å", "log10_prefactor": 14.2}, {"step": "CH3CCH* → CH3CC* + H*", "times": "4", "rev-vdW-DF2": [0.46, 0.78, 6.2, 7.4, 8.3], "r²SCAN+rVV10": [0.4, 0.72, 6.9, 8.0, 8.8], "optB88-vdW": [0.46, 0.89, 4.9, 6.4, 7.4], "RPBE": [0.34, 1.07, 3.1, 4.9, 6.1], "bonds_at_the_saddle": "C–H 1.78 Å", "log10_prefactor": 14.3}, {"step": "CH3CC* → CH2CC* + H*", "times": "4", "rev-vdW-DF2": [0.53, 0.91, 4.0, 5.5, 6.5], "r²SCAN+rVV10": [0.43, 0.82, 5.0, 6.3, 7.2], "optB88-vdW": [0.71, 1.14, 1.7, 3.5, 4.8], "RPBE": [0.86, 1.29, 0.0, 2.2, 3.7], "bonds_at_the_saddle": "C–H 1.76 Å", "log10_prefactor": 13.5}, {"step": "CH2CC* → CHCC* + H*", "times": "4", "rev-vdW-DF2": [0.18, 0.79, 5.1, 6.4, 7.3], "r²SCAN+rVV10": [0.23, 0.87, 4.2, 5.6, 6.7], "optB88-vdW": [0.18, 0.85, 4.5, 5.8, 6.8], "RPBE": [0.35, 0.99, 2.9, 4.6, 5.8], "bonds_at_the_saddle": "C–H 1.51 Å", "log10_prefactor": 13.3}, {"step": "CN* + H* → HCN*", "times": "2", "rev-vdW-DF2": [-0.12, 0.51, 7.9, 8.8, 9.5], "r²SCAN+rVV10": [-0.09, 0.52, 7.8, 8.8, 9.5], "optB88-vdW": [-0.11, 0.56, 7.3, 8.4, 9.1], "RPBE": [-0.09, 0.56, 7.3, 8.4, 9.1], "bonds_at_the_saddle": "C–H 1.51 Å", "log10_prefactor": 13.3}, {"step": "HCN* → HCN(g)", "times": "4", "rev-vdW-DF2": [1.27, 1.27, 3.6, 5.8, 7.4], "r²SCAN+rVV10": [1.48, 1.48, 1.3, 4.0, 5.8], "optB88-vdW": [1.21, 1.21, 4.3, 6.4, 7.8], "RPBE": [0.67, 0.67, 10.0, 11.1, 11.9], "log10_prefactor": 17.0}, {"step": "2 H* → H2*", "times": "12", "values": "as above"}, {"step": "H2* → H2(g)", "times": "12", "values": "as above"}, {"step": "Co* → Co(s)", "values": "as above"}, {"step": "2 CoSi(s) → Co2Si(s) + Si*", "reaction_energy_eV": {"rev-vdW-DF2": 0.94, "r²SCAN+rVV10": 0.9, "optB88-vdW": 0.84, "RPBE": 0.96}}, {"step": "Co(s) + Si* → CoSi(s)", "reaction_energy_eV": {"rev-vdW-DF2": -1.09, "r²SCAN+rVV10": -0.94, "optB88-vdW": -1.0, "RPBE": -1.05}}]}, "by_thermodynamics": {"about": "Each reactant's most favourable overall reaction by itself or with the film, whatever its rate, among the calculated solids and this network's gases, by rev-vdW-DF2's free energy at 300 °C.", "Co(iPr-dad)2": {"reaction": "7 CoSi(s) + Co(iPr-dad)2(g) → 4 Co2Si(s) + Si3N4(s) + 8 C(s) + 8 CH4(g)", "electronic energy, and free energy at 200, 300 and 400 °C with each gas at 1 bar, in eV": {"rev-vdW-DF2": [-10.19, -14.91, -15.75, -16.57], "r²SCAN+rVV10": [-11.01, -15.74, -16.58, -17.4], "optB88-vdW": [-11.07, -15.79, -16.63, -17.46], "RPBE": [-9.34, -14.06, -14.9, -15.73]}, "agreement": "The functionals agree on the sign at 300 °C, where they differ by up to 1.73 eV, or 11% of its mean size."}, "SiH2I2": {"reaction": "1/2 CoSi(s) + SiH2I2(g) → 1/2 CoSi2(s) + 1/2 SiI4(g) + H2(g)", "electronic energy, and free energy at 200, 300 and 400 °C with each gas at 1 bar, in eV": {"rev-vdW-DF2": [-0.2, -0.38, -0.41, -0.44], "r²SCAN+rVV10": [-0.19, -0.37, -0.4, -0.43], "optB88-vdW": [-0.16, -0.34, -0.37, -0.41], "RPBE": [-0.01, -0.19, -0.22, -0.25]}, "agreement": "The functionals agree on the sign at 300 °C, where they differ by up to 0.19 eV, or 54% of its mean size."}}, "decomposition_in_the_gas": {"method": "Single points in Gaussian bases in our DFT code, on PBE0-D3(BJ) structures, for the single steps that a search with the learned potential OrbMol-v2 found likeliest. Saddles have transition-state theory's rates, and bonds that break without one a ceiling, from rejoining at every collision. The rates are for 10 Pa of the vapour in 100 Pa of N2, and are forward ones alone, so less is lost where the products rejoin. Surfaces, chains and routes of several steps aren't counted, and can be far faster. Against 5 measured rates of silanes' and aluminium alkyls' eliminations at high pressure, the rates were off by a mean factor of 18.1 in ωB97M-V, 19.8 in PBE0-D3(BJ) and 86.0 in r²SCAN-D4. As free-energy barriers, in ωB97M-V, 8 differences between them of over 0.2 eV (0.68 on average) were 29% off, and 100% had the right sign. So ωB97M-V missed our pass mark (tenfold, with differences under 50% off and 85% right in sign). No transition metal's rate was checked, nor the slowing at low pressure. These rates aren't in the simulation.", "Co(iPr-dad)2": {"fastest_at_400_°C": "Co(iPr-dad)2 → Co(CH3CH(CH3)NCHCHNCHCH3)(iPr-dad) + CH3", "doubts": ["The total lacks Co(iPr-dad)2 → Co(CH3CH(CH3)NCHCHNH)(iPr-dad) + CH3CHCH2, which has no rate but may be faster."], "log10 of a ceiling on the calculated channels' forward rate per second at 200, 300 and 400 °C": {"ωB97M-V": [-4.6, -0.4, 2.6], "PBE0-D3(BJ)": [-3.8, 0.3, 3.2], "r²SCAN-D4": [-2.3, 1.6, 4.3], "ωB97M(2)": [-4.8, -0.5, 2.5]}}, "SiH2I2": {"fastest_at_400_°C": "SiH2I2 → SiHI + HI", "log10 of the calculated channels' forward rate per second at 200, 300 and 400 °C": {"ωB97M-V": [-13.2, -8.7, -5.7], "PBE0-D3(BJ)": [-14.2, -9.5, -6.2], "r²SCAN-D4": [-14.1, -9.3, -6.1], "ωB97M(2)": [-13.8, -9.3, -6.1], "CCSD(T)": [-13.5, -9.0, -5.8]}}}}, "simulated_growth": {"about": "Simulated every 25 °C. Growth is the metal's atoms a nm² in the last cycle, and counts from 0.15. It's unlimited, as in chemical vapour deposition, if it's over 30 or if a dose of the precursor by itself still deposits over a quarter as much after 200 to 1,900 s of it, on the shared steps, which lack any traps or routes that this cycle's add. That deposit may then still be changing, by tenfold or more. What one reactant deposits otherwise is named at about that share, and etching is a net loss of the metal. Such rates assume an endless supply of gas. Self-limited growth needn't be saturated, since the cycle may clear the residues that stop a reactant by itself. A window is where growth is self-limited, the metal's share of the deposit is within 9 at.% of the film's, the precursor doesn't go on depositing with its residues, and no foreign solid is named. One is named only if it's favoured at the end of every dose (in unlimited growth, of the precursor's), among the elements and the incomplete set of compounds, nearly all binary, that were calculated. The face also has to hold over one atom a nm² of each of its foreign elements, even if only in whole ligands, so a solid may be favoured within a window too. Of several, the one that gains most for each of its atoms is named, though another may be more stable. Wherever growth passed those tests as self-limited, up to five cycles were also run with the precursor's dose 100 times as long, and likewise with that of any co-reactant with Al or Zn. The precursor's part of a deposit is its metal, and that co-reactant's is all the rest. Unless that part was then under 4.5 atoms a nm², or under 7.5 times the usual growth, whole runs followed with the dose 10 and 100 times as long, and one that swings gives its mean. A rise from one length to the next is steep if each usual dose's length adds over 0.15 atoms a nm², and over a quarter of the usual growth. Growth doesn't count as self-limited where that part passes 45 atoms a nm² (80 for the precursor on a metal, with a co-reactant of Si or B, or with one of Al or Zn where the precursor alone deposits under 0.15) with or after a steep rise, even if it then levels off. Where the hundredfold dose gave under 45, but over 13.5 and over 22.5 times the usual growth, a dose 1,000 times as long was run too, which counts only if its own rise is steep. All those runs start from the clean face, which a longer dose can poison sooner, so a rise can be missed. The amounts are given up to 400 °C, and not for the further runs. All four functionals put every checked deposition from a halide, a carbonyl or RuO4 too far uphill, by about half of its enthalpy's mean size, so a lack of growth, or etching, may be false even where they agree.", "doubt": "At 525 to 550 and 650 °C in optB88-vdW the deposit rises in step with the precursor's dose, though the precursor alone deposits almost nothing. That run has only the shared steps, and may crowd the precursor's own O, N or Si differently, so either result may be false. The precursor's carbon has no sink in the model's main runs, so any that stays shuts the face, and limits the growth by assumption. A lack of deposition by the precursor alone, or a window's upper end, is therefore no sign that it's stable. In the other limit, if its carbon can also become graphite with no barrier, which may be too easy, the precursor alone first goes on depositing at 275 °C in rev-vdW-DF2. Only bare C atoms and chains become graphite, so any other fragments can jam the face, and delay that by over 100 K. Growth counts as self-limited at 575 to 625 °C in optB88-vdW, but may not be saturated, since at up to 100 K less the deposit rises steeply with a longer dose.", "rev-vdW-DF2": {"outcomes": {"50 to 100 °C": "no growth of CoSi, with solid Si3N4 favoured", "125 to 225 °C": "no growth of CoSi, with solid SiC favoured", "250 to 475 °C": "no growth of CoSi, with solid C favoured", "500 to 650 °C": "self-limited growth, off the film's composition, with solid C favoured"}, "°C": [100, 150, 200, 250, 300, 350, 400], "Co in a cycle": [0.026, 0.078, 0.012, 0.013, 0.017, 0.045, 0.093], "Si in a cycle": [0.053, 0.16, 0.024, 0.025, 0.033, 0.09, 0.19], "Co from the precursor alone, with no sink for its carbon": [0.021, 0.016, 0, 0, 0, 0, 0], "Co from the precursor alone, if its residues can form solids, and its carbon graphite, with no barrier": [0.021, 0.016, 0.0053, 0.01, 0.84, 1.7, 8.8], "C left in broken ligands by its first dose": [14, 14, 15, 16, 16, 16, 16], "at_400_°C_where_the_cycles_give_no_growth": {"left_on_each_nm2": {"Si*": 14, "CHCC*": 3.2, "C2*": 1.9}, "most_limiting_step": "C2H2* → C2H2(g), in the dose and purge of SiH2I2. Its barrier on the bare face is 2.07 eV. Made ten times faster both ways, it raises the growth a few cycles later from 0.093 to 0.34, the most of 37 tried that pile up no residue. Over the last 20 of 200 more cycles the mean growth is 0.34 with that haste, and 0.093 without."}}, "r²SCAN+rVV10": {"outcomes": {"50 to 250 °C": "no growth of CoSi, with solid Si3N4 favoured", "275 to 650 °C": "no growth of CoSi, with solid SiC favoured"}, "°C": [100, 150, 200, 250, 300, 350, 400], "Co in a cycle": [0, 0, 0, 0, 0, 0, 0.013], "Si in a cycle": [0, 0, 0, 0, 0.0059, 0.026], "Co from the precursor alone, with no sink for its carbon": [0, 0, 0.01, 0, 0, 0, 0], "Co from the precursor alone, if its residues can form solids, and its carbon graphite, with no barrier": [0, 0, 0.011, 0, 0.66, 1.7, 10], "still_changing_in_the_last_cycle": "175 °C", "C left in broken ligands by its first dose": [14, 14, 14, 14, 15, 14, 15], "at_400_°C_where_the_cycles_give_no_growth": {"left_on_each_nm2": {"Si*": 14, "CHCC*": 4.3, "C2*": 1.1}, "most_limiting_step": "C2H2* → C2H2(g), in the dose and purge of SiH2I2. Its barrier on the bare face is 2.26 eV. Made ten times faster both ways, it raises the growth a few cycles later from 0.013 to 0.042, the most of 46 tried that pile up no residue. Over the last 20 of 200 more cycles the mean growth is 0.051 with that haste, and 0.013 without."}}, "optB88-vdW": {"outcomes": {"50 to 125 °C": "no growth of CoSi, with solid Si3N4 favoured", "150 to 225 °C": "no growth of CoSi, with solid SiC favoured", "250 to 350 °C": "no growth of CoSi, with solid C favoured", "375 to 475 °C": "self-limited growth, off the film's composition, with solid C favoured", "500 to 550 °C": "growth, off the film's composition, with solid C favoured; the deposit rises steeply with a longer dose of Co(iPr-dad)2, to several layers", "575 to 625 °C": "self-limited growth, off the film's composition, with solid C favoured", "650 °C": "growth, off the film's composition, with solid C favoured; the deposit rises steeply with a longer dose of Co(iPr-dad)2, to several layers"}, "°C": [100, 150, 200, 250, 300, 350, 400], "Co in a cycle": [0.006, 0.019, 0.013, 0.023, 0.035, 0.093, 0.31], "Si in a cycle": [0.012, 0.039, 0.025, 0.045, 0.069, 0.18, 0.62], "Co from the precursor alone, with no sink for its carbon": [0.015, 0.029, 0, 0, 0, 0, 0.013], "Co from the precursor alone, if its residues can form solids, and its carbon graphite, with no barrier": [0.015, 0.029, 0, 0.0064, 0.5, 1.6, 4.6], "C left in broken ligands by its first dose": [14, 14, 13, 16, 16, 16, 16], "at_350_°C_where_the_cycles_give_no_growth": {"left_on_each_nm2": {"Si*": 13, "CHCC*": 4.7, "C2*": 0.6}, "most_limiting_step": "C2H2* → C2H2(g), in the dose and purge of SiH2I2. Its barrier on the bare face is 1.93 eV. Made ten times faster both ways, it raises the growth a few cycles later from 0.093 to 0.21, the most of 37 tried that pile up no residue. Over the last 20 of 200 more cycles the mean growth is 0.21 with that haste, and 0.093 without."}}, "RPBE": {"outcomes": {"50 to 650 °C": "no growth of CoSi"}, "°C": [100, 150, 200, 250, 300, 350, 400], "Co in a cycle": [0, 0, 0, 0, 0, 0, 0], "Si in a cycle": [0, 0, 0, 0, 0, 0, 0], "Co from the precursor alone, with no sink for its carbon": [0, 0, 0, 0, 0, 0, 0], "Co from the precursor alone, if its residues can form solids, and its carbon graphite, with no barrier": [0, 0, 0, 0, 0, 0, 0], "C left in broken ligands by its first dose": [0, 0, 0, 0, 0, 0, 0], "at_400_°C_where_the_cycles_give_no_growth": {"left_on_each_nm2": {"Si*": 13}}}, "rev-vdW-DF2, if every adsorbate crowds every other": {"50 °C": "no growth of CoSi", "75 °C": "no growth of CoSi, with solid Si3N4 favoured", "100 °C": "no growth of CoSi", "125 °C": "no growth of CoSi, with solid C favoured", "150 °C": "no growth of CoSi, with solid Si3N4 favoured", "175 to 650 °C": "no growth of CoSi"}, "rev-vdW-DF2, if a metal atom can join or leave the film with one halogen, as at a kink": {"50 to 100 °C": "no growth of CoSi, with solid Si3N4 favoured", "125 to 225 °C": "no growth of CoSi, with solid SiC favoured", "250 to 475 °C": "no growth of CoSi, with solid C favoured", "500 to 650 °C": "self-limited growth, off the film's composition, with solid C favoured"}}, "one_simulated_cycle": {"about": "Cycle 10 of rev-vdW-DF2's simulation at 500 °C, on each nm². Only the largest amounts are given.", "doses": [{"dose": "Co(iPr-dad)2", "gases_given_off_less_taken_up": {"H2(g)": 1.9, "HCN(g)": 0.58, "Co(iPr-dad)2(g)": -0.18, "CH3CH(CH3)NCCHNC(CH3)CH3(g)": 0.059, "C2H2(g)": 0.02, "iPr-dad(g)": 0.0063}, "left_after_its_purge": {"Si*": 14, "C2*": 4.8, "CHCC*": 0.43}, "change_in_solids": {"CoSi2(s)": 0.18}}, {"dose": "SiH2I2", "gases_given_off_less_taken_up": {"SiH2I2(g)": -1300, "SiI2(g)": 1300, "H2(g)": 1300, "C2H2(g)": 0.84, "I(g)": 0.44, "I2(g)": 0.14}, "left_after_its_purge": {"Si*": 15, "C2*": 4.6}, "change_in_solids": {}}]}, "simulated_window_up_to_400_°C": {"rev-vdW-DF2": "none", "r²SCAN+rVV10": "none", "optB88-vdW": "none", "RPBE": "none", "agreement": "No functional has one.", "rev-vdW-DF2, if every adsorbate crowds every other": "none", "rev-vdW-DF2, if a metal atom can join or leave the film with one halogen, as at a kink": "none", "self-limited growth, without the window's other conditions": {"rev-vdW-DF2": "none", "r²SCAN+rVV10": "none", "optB88-vdW": "375 to 400 °C", "RPBE": "none"}}}